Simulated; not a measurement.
{"formula": "Fr2LiAmBr6", "space_group": "Fm-3m", "property": "effective masses", "method": {"name": "r²SCAN+rVV10 without spin–orbit coupling or phonons, as the bare bands' conductivity masses, averaged over each edge's carriers at 300 K", "program": "The DFT code and BoltzTraP2 26.3.1"}, "notes": ["The distance to the next band is the least at one k-point, among the states within 0.1 eV of the edge.", "The masses are averaged over magnetic domains.", "A density-of-states mass is that of one band with both spins which would hold as many carriers.", "The moments are held in their order, which a real crystal may have lost at 300 K. Another order, even of nearly the same energy, can halve or double a heavy mass.", "In reality an actinide's 5f bands are much changed by spin–orbit coupling and by correlation, which are left out, so the figures for any edge that is made of them are only a rough guide.", "The remaining notes are on the crystal's structure and ground state.", "Nearly all the compounds of Am and Fr from which the hull is built are copies of like elements' compounds, so a missing competing phase is likelier than usual.", "A partly filled 5f shell has several states in r²SCAN, and a calculation can end in one that is up to 0.1 eV per atom above the lowest, with another gap and another ranking of the magnetic orders. In our tests against measurement, r²SCAN bound trivalent americium too weakly, by about 0.8 eV for each Am atom, and tetravalent by 0.4. So it can make americium divalent where it really isn't.", "The ground state's moments on americium are the spins alone, without the orbital moments that spin–orbit coupling brings. In trivalent americium, the usual kind, the orbital moment cancels the spin, so americium may really have no moment.", "r²SCAN puts the filled 5f levels of americium too high and the empty ones too low, so the real gap may be much wider than r²SCAN's, as it was by 1.5 to 2 eV in our tests of three dioxides.", "r²SCAN+rVV10 can choose the wrong magnetic order, or give one to a crystal that really has none."], "caution": "Some of these results are doubtful; see the notes after them.", "values": {"electron_mass_mₑ": 4.3, "electron_density_of_states_mass_mₑ": 2.7, "effective_density_of_conduction_states_at_300_K_per_cm3": 1.1e+20, "conduction_bottom_at": "L", "distance_to_the_next_conduction_band_of_its_spin_eV": 3.52, "distance_to_the_conduction_bottom_of_the_other_spin_eV": 2.68, "hole_mass_mₑ": 3.4, "hole_density_of_states_mass_mₑ": 6.4, "effective_density_of_valence_states_at_300_K_per_cm3": 4.1e+20, "valence_top_at": "L", "distance_to_the_next_valence_band_of_its_spin_eV": 0.0, "distance_to_the_valence_top_of_the_other_spin_eV": 0.88}, "structure": {"cell": {"a": 11.124}, "sites": [["Fr", "8c", 0.25, 0.25, 0.25], ["Li", "4a", 0, 0, 0], ["Am", "4b", 0.5, 0.5, 0.5], ["Br", "24e", 0.2444, 0, 0]], "relaxed_in": "r²SCAN+rVV10", "starting_structure": "a guess, made by putting other elements into another crystal's structure, with its cell estimated from like compounds, by learned potentials and a fit to DFT's volumes"}, "ground_state": {"method": "r²SCAN+rVV10", "program": "dft", "energy_above_hull_meV_per_atom": 0, "magnetic_order": "ferromagnetic", "kind_of_order_is_decided_in_this_method": false}, "notes_on_the_results": {"notes": ["The gap of these bands, 0.42 eV, is well under HSE06's, 2.41, so their edges may be other states than the real ones, or have other shapes.", "The remaining notes are on the crystal's structure and ground state.", "A distortion to a lower symmetry strains the crystal by up to 0.9% and shifts atoms by up to 0.02 Å, which is averaged out in the structure that is given."], "on_the_method": {"known_error": "We have no test on magnets or on bands as narrow as its electrons' and holes', whose masses depend strongly on the functional, and whose real carriers often hop as small polarons."}}, "run_times": {"this_property": ["r²SCAN+rVV10 single point with band energies, 5 runs (10 atoms, 5×5×5 k-mesh, spin-polarised): from 38 s (bands at 28 k-points) to 3.6 min (bands at 320 k-points) on 16 vCPUs (Intel Xeon), summing to 7.1 min.", "BoltzTraP2, band interpolation and Boltzmann transport (10 atoms, 5 bands, 218 irreducible k-points): 5 s on 4 vCPUs (AMD EPYC).", "Together these used 1.9 vCPU-hours."]}}